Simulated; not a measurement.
{"formula": "Cs2RbK3Br6", "space_group": "C2/m", "property": "relaxed structure and formation energy", "method": {"name": "r²SCAN+rVV10", "program": "dft"}, "notes": ["A learned potential took the relaxation's first steps, and DFT finished it. No distortion of lower symmetry was looked for, except any that an order of spins or orbitals brings, so the crystal may be unstable against one.", "The hull is built from a list of measured and predicted phases of these elements, in the same method. Most of those were relaxed by a learned potential and then loosely by DFT, which in a few left the potential's cell as it was.", "A label such as K1 counts that element's sites, in the structure's order.", "The formation energy is relative to bcc Cs, bcc Rb, bcc K and solid Br₂.", "Our list of phases has no other structure of this formula, so none was compared.", "The gap of a halide in r²SCAN+rVV10 is typically 25 to 35% too narrow, by our tests."], "structure": {"cell": {"a": 21.093, "b": 4.79, "c": 9.708, "beta": 104.15}, "sites": [["Cs", "4i", 0.3334, 0, 0.6654], ["Rb", "2a", 0, 0, 0], ["K", "2c", 0, 0, 0.5], ["K", "4i", 0.333, 0, 0.1633], ["Br", "4i", 0.1598, 0, 0.6019], ["Br", "4i", 0.1692, 0, 0.0672], ["Br", "4i", 0.4939, 0, 0.254]], "relaxed_in": "r²SCAN+rVV10", "before_relaxation": {"source": "a calculated one from the Alexandria database", "space_group": "C2/m", "cell": {"a": 21.52, "b": 4.925, "c": 9.881, "beta": 103.47}, "sites": [["Cs", "4i", 0.3335, 0, 0.6672], ["Rb", "2a", 0, 0, 0], ["K", "2c", 0, 0, 0.5], ["K", "4i", 0.3337, 0, 0.1638], ["Br", "4i", 0.1603, 0, 0.5994], ["Br", "4i", 0.1689, 0, 0.0679], ["Br", "4i", 0.4948, 0, 0.2536]]}}, "values": {"formation_energy_eV_per_atom": -1.983, "energy_above_hull_meV_per_atom": 25, "cohesive_energy_eV_per_atom": 3.15, "band_gap_eV": 4.88, "gap_is_direct": true, "least_direct_gap_eV": 4.88, "density_g_per_cm3": 3.31, "volume_Å3_per_atom": 39.63, "magnetic_order": "none", "dimensions_of_bonding": 3, "is_polar": false, "nearest_neighbours_Å": {"K–Br": 3.27, "Rb–Br": 3.46, "Cs–Br": 3.53}, "neighbours": {"Cs": "6 Br (1 at 3.53, 2 at 3.54 and 3 at 3.56 Å) [CsBr₆ octahedron, angles 85 to 96°]", "Rb": "6 Br (4 at 3.46 and 2 at 3.47 Å) [RbBr₆ octahedron, angles 85 to 95°]", "K1": "6 Br (2 at 3.27 and 4 at 3.36 Å) [KBr₆ octahedron, angles 86 to 94°]", "K2": "6 Br at 3.27 to 3.35 Å [KBr₆ octahedron, angles 86 to 94°]", "Br1": "3 K (1 at 3.27 and 2 at 3.28 Å) and 3 Cs at 3.56 Å", "Br2": "3 K (2 at 3.27 and 1 at 3.35 Å), 1 Rb at 3.47 Å and 2 Cs at 3.54 Å", "Br3": "3 K (1 at 3.29 and 2 at 3.36 Å), 2 Rb at 3.46 Å and 1 Cs at 3.53 Å"}, "lowest_mixture_of_other_formulas": [{"formula": "KBr", "space_group": "Fm-3m", "share_of_atoms": 0.5, "formation_energy_eV_per_atom": -1.979, "structure_is_from": "the Materials Project"}, {"formula": "CsBr", "space_group": "Pm-3m", "share_of_atoms": 0.333, "formation_energy_eV_per_atom": -2.06, "structure_is_from": "the Materials Project"}, {"formula": "RbBr", "space_group": "Pm-3m", "share_of_atoms": 0.167, "formation_energy_eV_per_atom": -1.985, "structure_is_from": "the Materials Project"}], "energy_above_that_mixture_meV_per_atom": 25}, "notes_on_the_results": {"notes": ["The RbBr in the mixture lies 3 meV per atom below its usual form, which is in space group Fm-3m (COD 9009737).", "No moments survive from a start with parallel spins.", "The band gap is direct, at Γ."], "on_the_method": {"known_error": "On compounds with a large volume per atom in our tests, it missed measured formation enthalpies by 0.06 eV per atom and volumes by 1.7% on average. Its competing phases and elements may have used any of our builds. Put on one zero, their energies agreed within 0.13 meV per atom in nine of ten, but about one magnetic run in fifty ended in another state."}}, "run_times": {"relaxation_and_ground_state": ["The learned potential PET-MAD, first guess at the structure, which DFT may not use (12 atoms): 14 s on 4 vCPUs (AMD EPYC).", "r²SCAN+rVV10 single point (12 atoms, 24 k-points, spin-polarised): 22 s on 4 vCPUs (Intel Xeon).", "r²SCAN+rVV10 relaxation, 2 runs (12 atoms): 14 s (24 k-points, 6 steps) and 15 s (96 k-points, 2 steps) on 16 vCPUs (Intel Xeon).", "r²SCAN+rVV10 single point with band energies (12 atoms, 24 k-points, bands at 74 k-points): 17 s on 16 vCPUs (Intel Xeon).", "r²SCAN+rVV10 single point with band energies (12 atoms, 24 k-points, bands at 5 k-points): 8 s on 4 vCPUs (AMD EPYC).", "Together these used 15 vCPU-minutes."]}}